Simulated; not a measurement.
{"material": "amorphous Si₀.₇Zr₀.₃O₁.₄₅N₀.₃₆ on monolayer WSe₂", "family": "amorphous insulators on monolayer channels", "design": {"channel": "WSe2", "host": "Si", "guest": "Zr", "share": 0.3, "nitrogen": 0.2}, "what": "one periodic stack of amorphous Si₀.₇Zr₀.₃O₁.₄₅N₀.₃₆ and monolayer WSe₂, with two interfaces", "formula": "W12Zr14H8N18O71Se24Si33", "method": "A stack is periodic, with one perfect trigonal prismatic sheet of 12 formula units between the two faces of a film of the insulator. The film was melted and quenched alone by the learned potential PET-MAD, with every mass set to 25 u, and four hydrogens on each face, which extra anions balance (two H₂O in an oxide). Restraints kept it within 21 Å, the anions apart, and each hydrogen on an anion near its face. That potential, with D3's dispersion, laid the sheet on the film and set the stack's height. Then r²SCAN+rVV10 relaxed its atoms for up to about eight steps at Γ, and r²SCAN at one other k-point lined up the sheet and the film's middle by the potentials at their atoms. The insulator's edges are medians over 6 cells of the glass alone, which PET-MAD quenched and r²SCAN relaxed. They are from PBE0 with 1/ε∞ of exact exchange, in one snapshot of PET-MAD's zero-point and 300 K vibrations. The sheet is cut from the 2H crystal, as r²SCAN+rVV10 relaxes that. Its edges are the free sheet's in HSE06, each moved as spin–orbit coupling moves r²SCAN's. The code is our DFT code, but for the crystal, the spin–orbit shifts and the glass's ε∞, which are VASP's.", "check_against_measurements": {"summary": "This method failed its check, against 20 barriers for holes by photoemission on MoS₂ and WS₂ of one or more layers. A change of insulator was 1.31 eV off (root mean square), where 0.5 was allowed and predicting no change gives 1.28. The values were 1.0 eV off, and the worst, one each of TiO₂ and ZnO, 2.5 eV. Three changes of channel on silica were 0.95 eV off, against 0.57. Six conduction edges by internal photoemission were from 0.4 eV too low to 1.4 eV too high. These figures are from before hydrogen was tethered to the anions in the melt. The channel's gap, which the barrier for electrons subtracts, is unchecked, as are the density, the permittivity and the bonds.", "properties": {}}, "caveats": ["The barriers rest on the dipoles of the film's faces, which the potential and the assumed amount of hydrogen set, and the standard errors leave that out. The potential feels no long-range field, and nothing keeps a film unpolarised. So a stack's barriers are for the film's middle, between faces whose own can differ by 2 eV. An insulator that is grown on a sheet may meet it quite differently, and its screening of the sheet's gap isn't included.", "A stack has a gap if r²SCAN gives it over 0.3 eV at its one k-point. The others are averaged in, and the mean is unsound if they are the majority.", "By our own rule, a cell is partly crystallised if its cations' strongest Bragg peak is over half a perfect crystal's. Glassy ones have 0.15 to 0.4 of it, and some lie between.", "The hybrid's gaps of these glasses can miss those of real films by about 2 eV either way. Silica's is 9.9 eV against a measured 8.9 (Afanas'ev and Stesmans, 2000).", "The quick quench leaves defects in some films, such as molecules of water, or silicon with under four anions."], "against_photoemission": "This very pair wasn't compared. In the check's SiO₂ on multilayer WSe₂, the insulator's conduction edge over the channel's valence edge is 0.41 eV below one group's measured value. Nitrogen moves the valence edge, and this design may miss by another amount.", "this_stack": {"electron_barrier_ev": 1.684, "hole_barrier_ev": 3.039, "r2scan_gap_at_one_k_point_ev": 2.299}, "mean_of_all_stacks": {"electron_barrier_ev": 1.341, "hole_barrier_ev": 3.385, "percent_with_a_gap": 93.75}, "partly_crystallised": false, "strongest_bragg_peak_of_the_cations": 0.201, "closest_pair_across_without_hydrogen": {"atoms": "Se–O", "angstrom": 2.95}, "hydrogens_on_no_anion": 0, "oxygens_with_two_or_more_hydrogens": 1, "silicons_with_under_four_anions": 0, "quench_ps": 13.8, "structure_from_learned_potential": {"lattice_angstrom": [[11.424, 0.0, 0.0], [-5.712, 9.894, 0.0], [0.0, 0.0, 27.013]], "sites_fractional": [["W", 0.1533, 0.6503, 0.0609], ["Se", 0.82, 0.3177, 0.9994], ["Se", 0.8211, 0.3179, 0.1228], ["W", 0.3205, 0.9855, 0.0608], ["Se", 0.9871, 0.6507, 0.9996], ["Se", 0.9878, 0.6511, 0.1227], ["W", 0.154, 0.1504, 0.061], ["Se", 0.8202, 0.8172, 0.9998], ["Se", 0.8217, 0.8185, 0.1233], ["W", 0.32, 0.483, 0.0618], ["Se", 0.9872, 0.1503, 0.9994], ["Se", 0.9879, 0.1519, 0.1223], ["W", 0.4885, 0.8177, 0.0614], ["Se", 0.1549, 0.484, 0.9996], ["Se", 0.1521, 0.4828, 0.1221], ["W", 0.4875, 0.3175, 0.0615], ["Se", 0.1536, 0.9838, 0.9993], ["Se", 0.1541, 0.9847, 0.1227], ["W", 0.6552, 0.6513, 0.0619], ["Se", 0.3212, 0.3179, 0.9998], ["Se", 0.3202, 0.3166, 0.1228], ["W", 0.8211, 0.9841, 0.0614], ["Se", 0.4871, 0.6487, 0.0012], ["Se", 0.4872, 0.6506, 0.1231], ["W", 0.6542, 0.1515, 0.0614], ["Se", 0.3217, 0.8173, 0.9997], ["Se", 0.3207, 0.819, 0.1214], ["W", 0.8206, 0.4842, 0.0613], ["Se", 0.4881, 0.1518, 0.9995], ["Se", 0.4871, 0.1509, 0.1228], ["W", 0.9873, 0.8179, 0.0613], ["Se", 0.6541, 0.4847, 0.9999], ["Se", 0.6542, 0.484, 0.1231], ["W", 0.9865, 0.3172, 0.0606], ["Se", 0.6545, 0.9844, 0.0001], ["Se", 0.6544, 0.9845, 0.123], ["O", 0.4766, 0.7393, 0.5935], ["Si", 0.2925, 0.8347, 0.3874], ["Zr", 0.0357, 0.7231, 0.6938], ["Zr", 0.3957, 0.2407, 0.2963], ["Si", 0.0721, 0.1372, 0.6254], ["O", 0.0935, 0.2735, 0.6016], ["Si", 0.3572, 0.3172, 0.4985], ["O", 0.4541, 0.3256, 0.2298], ["O", 0.5451, 0.9978, 0.6075], ["O", 0.9312, 0.4907, 0.3415], ["N", 0.0618, 0.1345, 0.6911], ["Zr", 0.5394, 0.2758, 0.7907], ["O", 0.4605, 0.5132, 0.629], ["O", 0.7092, 0.696, 0.4654], ["N", 0.9206, 0.5334, 0.4404], ["O", 0.7156, 0.3458, 0.494], ["O", 0.9445, 0.7252, 0.3182], ["O", 0.6654, 0.6382, 0.7128], ["O", 0.3918, 0.3322, 0.7752], ["N", 0.4442, 0.5267, 0.8508], ["Zr", 0.2988, 0.4173, 0.8002], ["Si", 0.4274, 0.2254, 0.4319], ["Si", 0.6063, 0.3358, 0.6595], ["Si", 0.3904, 0.6055, 0.6247], ["O", 0.9336, 0.8351, 0.5505], ["Si", 0.7588, 0.1429, 0.7899], ["Zr", 0.3281, 0.7255, 0.5461], ["O", 0.3577, 0.6338, 0.6814], ["O", 0.7976, 0.1752, 0.5858], ["O", 0.1227, 0.6131, 0.7076], ["Si", 0.0623, 0.0867, 0.2947], ["O", 0.9916, 0.4173, 0.8854], ["Zr", 0.1221, 0.3975, 0.5421], ["Si", 0.2522, 0.6285, 0.2738], ["O", 0.375, 0.0109, 0.6723], ["N", 0.476, 0.6935, 0.4919], ["O", 0.8967, 0.862, 0.7078], ["N", 0.6749, 0.465, 0.6173], ["O", 0.9801, 0.0563, 0.2425], ["N", 0.9727, 0.6942, 0.622], ["O", 0.2045, 0.5838, 0.4968], ["Si", 0.9814, 0.1454, 0.8081], ["N", 0.4796, 0.3886, 0.4512], ["O", 0.9554, 0.3834, 0.515], ["Zr", 0.5702, 0.118, 0.349], ["O", 0.7296, 0.7524, 0.3554], ["O", 0.2887, 0.6424, 0.2156], ["N", 0.1462, 0.9282, 0.7236], ["N", 0.1357, 0.8098, 0.5189], ["N", 0.8881, 0.5778, 0.5402], ["Si", 0.5862, 0.506, 0.8514], ["Si", 0.003, 0.7427, 0.5588], ["O", 0.6106, 0.5969, 0.5478], ["O", 0.15, 0.3945, 0.72], ["O", 0.9302, 0.0143, 0.6074], ["Si", 0.227, 0.5628, 0.7186], ["O", 0.7566, 0.7675, 0.6268], ["Si", 0.0147, 0.2499, 0.7068], ["Zr", 0.5094, 0.8224, 0.7475], ["Si", 0.8343, 0.8715, 0.5806], ["O", 0.1974, 0.428, 0.3859], ["Si", 0.3169, 0.9742, 0.7286], ["O", 0.2084, 0.4794, 0.2906], ["O", 0.6448, 0.845, 0.6962], ["O", 0.8364, 0.1042, 0.8352], ["O", 0.6243, 0.9809, 0.3308], ["O", 0.3123, 0.5949, 0.7701], ["Si", 0.028, 0.6466, 0.3263], ["N", 0.4238, 0.3311, 0.5587], ["O", 0.7145, 0.119, 0.4855], ["O", 0.5543, 0.2008, 0.2915], ["O", 0.2066, 0.0941, 0.2871], ["O", 0.6809, 0.6631, 0.8722], ["Zr", 0.6593, 0.0142, 0.5481], ["O", 0.2473, 0.5412, 0.5936], ["O", 0.2813, 0.8178, 0.6037], ["O", 0.0873, 0.2272, 0.3195], ["O", 0.8897, 0.427, 0.6184], ["N", 0.3733, 0.7592, 0.4114], ["O", 0.6277, 0.3886, 0.7183], ["O", 0.4273, 0.1998, 0.3733], ["N", 0.7228, 0.8725, 0.5405], ["O", 0.446, 0.2588, 0.649], ["O", 0.8719, 0.6033, 0.7323], ["Si", 0.8252, 0.4392, 0.3889], ["N", 0.2473, 0.3747, 0.4956], ["O", 0.3783, 0.073, 0.5776], ["O", 0.6426, 0.0162, 0.7627], ["O", 0.7147, 0.2528, 0.7986], ["O", 0.3908, 0.7407, 0.3043], ["N", 0.4534, 0.9112, 0.5055], ["N", 0.7334, 0.2678, 0.3977], ["O", 0.2457, 0.9007, 0.4318], ["Zr", 0.0424, 0.7411, 0.4463], ["O", 0.9241, 0.2032, 0.7601], ["N", 0.5547, 0.3482, 0.8645], ["Si", 0.6784, 0.2186, 0.4568], ["O", 0.6296, 0.8982, 0.4272], ["O", 0.5324, 0.7792, 0.903], ["Si", 0.3579, 0.1986, 0.5984], ["Si", 0.8451, 0.5349, 0.601], ["Zr", 0.3157, 0.989, 0.5004], ["O", 0.3527, 0.3761, 0.3245], ["O", 0.9626, 0.9633, 0.3305], ["Si", 0.5451, 0.4798, 0.5873], ["Si", 0.812, 0.2673, 0.6313], ["O", 0.1313, 0.6639, 0.2822], ["Si", 0.3967, 0.9668, 0.6182], ["O", 0.4055, 0.0991, 0.766], ["O", 0.7197, 0.4919, 0.3753], ["Si", 0.2129, 0.377, 0.3321], ["O", 0.9486, 0.8122, 0.4079], ["Si", 0.8755, 0.4603, 0.4979], ["O", 0.5758, 0.7781, 0.8079], ["Zr", 0.576, 0.8076, 0.3618], ["O", 0.1163, 0.2696, 0.8292], ["O", 0.6712, 0.2396, 0.6575], ["N", 0.2998, 0.1532, 0.477], ["Zr", 0.3111, 0.5369, 0.4424], ["O", 0.1311, 0.7197, 0.3743], ["Si", 0.7414, 0.785, 0.6849], ["Si", 0.489, 0.8293, 0.4586], ["O", 0.6625, 0.5103, 0.7967], ["Si", 0.7147, 0.5468, 0.7398], ["Si", 0.6303, 0.7191, 0.5111], ["Si", 0.0389, 0.9943, 0.7266], ["Si", 0.5571, 0.6979, 0.8589], ["O", 0.0093, 0.0329, 0.7831], ["Si", 0.8939, 0.8129, 0.3521], ["O", 0.5097, 0.1422, 0.4507], ["O", 0.3731, 0.941, 0.3449], ["Zr", 0.6207, 0.5639, 0.4123], ["O", 0.4776, 0.6043, 0.3908], ["O", 0.9049, 0.2561, 0.6736], ["O", 0.1986, 0.1177, 0.6105], ["O", 0.3499, 0.8556, 0.7444], ["H", 0.0234, 0.1192, 0.2159], ["H", 0.3945, 0.8293, 0.3089], ["H", 0.3033, 0.7229, 0.1986], ["H", 0.5254, 0.322, 0.2123], ["H", 0.5007, 0.2993, 0.8949], ["H", 0.8961, 0.371, 0.8792], ["H", 0.0176, 0.3497, 0.8807], ["H", 0.5492, 0.868, 0.8944]]}, "structure_after_r2scan": {"lattice_angstrom": [[11.424, 0.0, 0.0], [-5.712, 9.894, 0.0], [0.0, 0.0, 27.013]], "sites_fractional": [["W", 0.1369, 0.6359, 0.0547], ["Se", 0.8038, 0.3035, 0.9929], ["Se", 0.8045, 0.3036, 0.1168], ["W", 0.304, 0.971, 0.0546], ["Se", 0.9708, 0.6366, 0.9928], ["Se", 0.9711, 0.6368, 0.1167], ["W", 0.1379, 0.1367, 0.0548], ["Se", 0.8034, 0.8031, 0.9933], ["Se", 0.805, 0.8041, 0.1172], ["W", 0.3033, 0.4688, 0.0557], ["Se", 0.9708, 0.1365, 0.993], ["Se", 0.9714, 0.1375, 0.1164], ["W", 0.4715, 0.8028, 0.0551], ["Se", 0.1381, 0.4699, 0.9929], ["Se", 0.1359, 0.4691, 0.1168], ["W", 0.4704, 0.3035, 0.0553], ["Se", 0.1371, 0.97, 0.9928], ["Se", 0.1375, 0.9702, 0.1167], ["W", 0.6377, 0.637, 0.0556], ["Se", 0.3043, 0.3038, 0.9932], ["Se", 0.3035, 0.3023, 0.1173], ["W", 0.8044, 0.97, 0.0551], ["Se", 0.4697, 0.634, 0.9944], ["Se", 0.4706, 0.6361, 0.1175], ["W", 0.6376, 0.1373, 0.0551], ["Se", 0.3049, 0.8033, 0.9931], ["Se", 0.304, 0.8043, 0.1157], ["W", 0.8046, 0.4701, 0.0549], ["Se", 0.4712, 0.1376, 0.9931], ["Se", 0.4705, 0.1367, 0.1169], ["W", 0.9708, 0.8034, 0.0549], ["Se", 0.6375, 0.4709, 0.9936], ["Se", 0.638, 0.4699, 0.117], ["W", 0.9707, 0.3037, 0.0546], ["Se", 0.6379, 0.9708, 0.9937], ["Se", 0.6377, 0.9703, 0.117], ["O", 0.4835, 0.7399, 0.5977], ["Si", 0.296, 0.8383, 0.3897], ["Zr", 0.0419, 0.7256, 0.696], ["Zr", 0.3982, 0.2474, 0.2983], ["Si", 0.0777, 0.1397, 0.6281], ["O", 0.1002, 0.2768, 0.6045], ["Si", 0.3636, 0.3216, 0.5007], ["O", 0.451, 0.3387, 0.2336], ["O", 0.5522, 0.0015, 0.6092], ["O", 0.9353, 0.4948, 0.343], ["N", 0.0669, 0.1362, 0.6936], ["Zr", 0.543, 0.2771, 0.7917], ["O", 0.4659, 0.5133, 0.6325], ["O", 0.713, 0.697, 0.4676], ["N", 0.9241, 0.5368, 0.4416], ["O", 0.7208, 0.3484, 0.4958], ["O", 0.9487, 0.7294, 0.3197], ["O", 0.6706, 0.6403, 0.7147], ["O", 0.3986, 0.3365, 0.7755], ["N", 0.4516, 0.5272, 0.8518], ["Zr", 0.3025, 0.4173, 0.8021], ["Si", 0.4327, 0.2296, 0.4341], ["Si", 0.6124, 0.338, 0.6613], ["Si", 0.3953, 0.6051, 0.6282], ["O", 0.9376, 0.8379, 0.5527], ["Si", 0.7648, 0.1444, 0.7927], ["Zr", 0.3394, 0.7279, 0.5492], ["O", 0.3624, 0.6341, 0.6847], ["O", 0.807, 0.1789, 0.5884], ["O", 0.1262, 0.6126, 0.71], ["Si", 0.0637, 0.093, 0.2971], ["O", 0.974, 0.4283, 0.8537], ["Zr", 0.1272, 0.3999, 0.5445], ["Si", 0.2548, 0.6308, 0.2745], ["O", 0.382, 0.0137, 0.6745], ["N", 0.4809, 0.6985, 0.4941], ["O", 0.9029, 0.8626, 0.7094], ["N", 0.6809, 0.4673, 0.6192], ["O", 0.9793, 0.063, 0.2456], ["N", 0.9794, 0.6963, 0.6238], ["O", 0.2101, 0.5871, 0.5011], ["Si", 0.9863, 0.1454, 0.8112], ["N", 0.4856, 0.393, 0.4533], ["O", 0.9609, 0.3859, 0.5161], ["Zr", 0.5721, 0.1217, 0.3506], ["O", 0.7332, 0.7548, 0.3569], ["O", 0.2888, 0.6434, 0.2162], ["N", 0.1517, 0.9301, 0.7257], ["N", 0.1406, 0.8154, 0.5209], ["N", 0.8945, 0.5809, 0.5419], ["Si", 0.5929, 0.5069, 0.8534], ["Si", 0.0085, 0.7468, 0.5608], ["O", 0.6135, 0.6, 0.5502], ["O", 0.1565, 0.3961, 0.7236], ["O", 0.9352, 0.0172, 0.6099], ["Si", 0.2318, 0.5649, 0.7224], ["O", 0.7621, 0.769, 0.6287], ["Si", 0.0207, 0.252, 0.7099], ["Zr", 0.5156, 0.8232, 0.7492], ["Si", 0.8388, 0.8745, 0.5829], ["O", 0.198, 0.436, 0.3881], ["Si", 0.3223, 0.9751, 0.7307], ["O", 0.213, 0.4828, 0.2922], ["O", 0.653, 0.8504, 0.6979], ["O", 0.8408, 0.1046, 0.8379], ["O", 0.6257, 0.9838, 0.3326], ["O", 0.3185, 0.5992, 0.7735], ["Si", 0.0325, 0.6507, 0.328], ["N", 0.4289, 0.3338, 0.5613], ["O", 0.72, 0.1224, 0.4869], ["O", 0.5549, 0.2037, 0.2933], ["O", 0.2089, 0.1027, 0.289], ["O", 0.6865, 0.6636, 0.8742], ["Zr", 0.6681, 0.0205, 0.5497], ["O", 0.2533, 0.542, 0.5966], ["O", 0.2887, 0.8216, 0.6051], ["O", 0.0873, 0.2318, 0.323], ["O", 0.897, 0.4307, 0.6206], ["N", 0.3775, 0.7634, 0.4138], ["O", 0.6333, 0.3911, 0.7199], ["O", 0.4316, 0.2042, 0.3755], ["N", 0.7278, 0.8758, 0.5425], ["O", 0.4516, 0.2602, 0.6516], ["O", 0.8772, 0.6046, 0.734], ["Si", 0.8288, 0.4424, 0.3902], ["N", 0.2547, 0.381, 0.4979], ["O", 0.3844, 0.0763, 0.5798], ["O", 0.646, 0.0164, 0.7666], ["O", 0.7214, 0.2561, 0.7989], ["O", 0.3928, 0.7425, 0.3058], ["N", 0.4596, 0.9152, 0.5079], ["N", 0.7384, 0.2716, 0.3993], ["O", 0.2502, 0.9039, 0.4346], ["Zr", 0.0449, 0.7439, 0.4485], ["O", 0.9293, 0.2031, 0.7627], ["N", 0.5616, 0.3488, 0.8655], ["Si", 0.6836, 0.2219, 0.4581], ["O", 0.6341, 0.9018, 0.4289], ["O", 0.5315, 0.7818, 0.8995], ["Si", 0.3631, 0.2011, 0.6009], ["Si", 0.8517, 0.5378, 0.6027], ["Zr", 0.3209, 0.9914, 0.5027], ["O", 0.3535, 0.3782, 0.3301], ["O", 0.9661, 0.9676, 0.3326], ["Si", 0.5503, 0.4825, 0.5898], ["Si", 0.82, 0.2712, 0.634], ["O", 0.1351, 0.6678, 0.2839], ["Si", 0.4038, 0.9705, 0.6202], ["O", 0.4094, 0.0984, 0.7689], ["O", 0.7218, 0.4932, 0.3766], ["Si", 0.2142, 0.3813, 0.3347], ["O", 0.9522, 0.8145, 0.4094], ["Si", 0.8812, 0.4632, 0.4992], ["O", 0.5897, 0.7738, 0.806], ["Zr", 0.5799, 0.8117, 0.3632], ["O", 0.1252, 0.2658, 0.831], ["O", 0.6782, 0.2424, 0.6596], ["N", 0.3073, 0.158, 0.4797], ["Zr", 0.3144, 0.5413, 0.4441], ["O", 0.1344, 0.7231, 0.3766], ["Si", 0.7475, 0.7876, 0.6868], ["Si", 0.4943, 0.8344, 0.4605], ["O", 0.6692, 0.5114, 0.7986], ["Si", 0.7203, 0.5491, 0.7417], ["Si", 0.6345, 0.7222, 0.513], ["Si", 0.0437, 0.9954, 0.7291], ["Si", 0.5639, 0.6983, 0.8586], ["O", 0.0099, 0.0302, 0.7854], ["Si", 0.8977, 0.8167, 0.3536], ["O", 0.5148, 0.1448, 0.4521], ["O", 0.3747, 0.9453, 0.3473], ["Zr", 0.6253, 0.5677, 0.4137], ["O", 0.4819, 0.6091, 0.3937], ["O", 0.9126, 0.2618, 0.6769], ["O", 0.2035, 0.1183, 0.6131], ["O", 0.3536, 0.8551, 0.7458], ["H", 0.015, 0.1302, 0.22], ["H", 0.3981, 0.8316, 0.3088], ["H", 0.2941, 0.7185, 0.198], ["H", 0.5303, 0.3648, 0.214], ["H", 0.5084, 0.298, 0.896], ["H", 0.8831, 0.402, 0.843], ["H", 0.959, 0.3801, 0.8845], ["H", 0.5781, 0.8785, 0.8958]]}, "definitions": "The barrier for holes is the channel's valence edge less the insulator's, and that for electrons is the insulator's conduction edge less the channel's. By our own rule, the glass's valence edge passes over one filled level for every 20 anions, which in oxides usually puts it 0.2 to 0.7 eV under the highest, and with nitrogen can put it further. Its conduction edge passes over up to as many empty levels that are spread over fewer than ten atoms.", "run_times": ["r²SCAN and HSE06 on the channel in our DFT code, 2 runs (3 to 12 atoms): 24 to 45 s each on 16 vCPUs (AMD EPYC, Intel Xeon).", "melt, quench and vibrations of the glass with PET-MAD, 6 runs (113 atoms): 938 to 1,040 s each on 4 vCPUs (Intel Xeon).", "r²SCAN relaxation of the glass in our DFT code, 6 runs (113 atoms): 189 to 367 s each on 16 vCPUs (AMD EPYC).", "levels of the glass in our DFT code, once with HSE06 and twice with dielectric-dependent PBE0, 6 runs (113 atoms): 261 to 456 s each on 16 vCPUs (AMD EPYC, Intel Xeon).", "melt and quench of the film with PET-MAD, 16 runs (144 atoms): 1,112 to 2,999 s each on 4 vCPUs (AMD EPYC, Intel Xeon).", "relaxation of the sheet on the film with PET-MAD and D3, 16 runs (180 atoms): 383 to 967 s each on 4 vCPUs (AMD EPYC, Intel Xeon).", "r²SCAN+rVV10 relaxation of the stack in our DFT code, 16 runs (180 atoms): 77 to 222 s each on 16 vCPUs (AMD EPYC, Intel Xeon)."]}